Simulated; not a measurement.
{"formula": "PbSnTeO6", "space_group": "P-31c", "property": "effective masses", "method": {"name": "r²SCAN without spin–orbit coupling or phonons, as the bare bands' conductivity masses, averaged over each edge's carriers at 300 K", "program": "The DFT code and BoltzTraP2 26.3.1", "known_error": "In our tests against HSE06 with spin–orbit coupling, r²SCAN's mean masses were 8% off for the electrons of 12 semiconductors and 13% off for the holes of nine, which were mostly too light."}, "notes": ["A carrier's mass is the harmonic mean over directions.", "The distance to the next band is the least at one k-point, among the states within 0.1 eV of the edge.", "Spin–orbit coupling on its heavy atoms can change the masses markedly.", "Coordinates of k are in the reciprocal axes of the conventional cell.", "The remaining notes are on the crystal's structure and ground state.", "The gap in r²SCAN is typically 20 to 30% too narrow, by our tests.", "With spin–orbit coupling a gap in r²SCAN is usually too narrow, so it needn't be nearer the real one than the gap without."], "structure": {"cell": {"a": 5.348, "c": 10.741}, "sites": [["Pb", "2b", 0, 0, 0], ["Sn", "2c", "1/3", "2/3", 0.25], ["Te", "2d", "2/3", "1/3", 0.25], ["O", "12i", 0.0184, 0.3869, 0.6477]], "relaxed_in": "r²SCAN", "starting_structure": "a calculated one from the Alexandria database"}, "values": {"electron_mass_mₑ": 0.46, "electron_masses_by_direction_mₑ": {"in the ab plane": 0.42, "along c": 0.57}, "electron_density_of_states_mass_mₑ": 0.45, "effective_density_of_conduction_states_at_300_K_per_cm3": 7.6e+18, "conduction_bottom_at": "Γ", "distance_to_the_next_conduction_band_eV": 0.81, "hole_mass_mₑ": 0.73, "hole_masses_by_direction_mₑ": {"in the ab plane": 0.9, "along c": 0.53}, "hole_density_of_states_mass_mₑ": 1.2, "effective_density_of_valence_states_at_300_K_per_cm3": 3.1e+19, "valence_top_at": "near k = (0.33, 0.33, 0.34)", "distance_to_the_next_valence_band_eV": 1.01}, "ground_state": {"method": "r²SCAN", "program": "dft", "energy_above_hull_meV_per_atom": 0, "magnetic_order": "none"}, "run_times": {"this_property": ["r²SCAN single point with band energies, 2 runs (18 atoms, 48 k-points): 6 s (bands at 1 k-point) and 12 s (bands at 35 k-points) on 4 vCPUs.", "r²SCAN single point with band energies, 4 runs (18 atoms, 48 k-points): from 18 s (bands at 204 k-points) to 23 s (bands at 320 k-points) on 16 vCPUs (Intel Xeon), summing to 80 s.", "BoltzTraP2, band interpolation and Boltzmann transport (18 atoms, 3 bands, 373 irreducible k-points): 3 s on 4 vCPUs (AMD EPYC).", "Together these used 23 vCPU-minutes."]}}